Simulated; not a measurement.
{"formula": "KNaSmTaO5", "space_group": "P4/nmm", "property": "point defect", "of": {"defect": "Zr on Sm's site"}, "method": {"name": "HSE06 supercell at one k-point, with the atoms held where r²SCAN left them after a search in PBEsol, and corrected for its size", "program": "VASP 6.6.1, with our DFT code for the band gap and the permittivities, and pydefect 0.10.1 for the correction"}, "notes": ["Charges from +1 to −1 were calculated, in a supercell of 72 atoms whose images lie 11.4 Å apart. There, at one mean-value k-point, away from Γ, VASP relaxed twelve defect structures with PBEsol, and then, with r²SCAN, the best at each charge that the defect held. A relaxation stops, often at its first step in the second functional, once it is predicted to gain under 4 meV more in the first or 8 meV in the second, and that gain is counted. One that runs out of steps may have up to 50 meV left. The size correction (after Kumagai and Oba) uses a static permittivity of 12.2 to 12.8 by axis.", "Where Zr has a partly filled d or f shell, its levels are less sure, since its structures and spins come from semilocal functionals, and a hybrid too can misplace such a shell.", "Only the nearest neighbours are listed, so longer bonds may be left out.", "In such a compound of Ta, HSE06's gap may be too wide as well as too narrow, and the levels' depths err with it.", "The remaining notes are on the crystal's structure and ground state.", "Sm is calculated as trivalent, with its 4f electrons held in the core, so their moment and levels are left out. Its PAW file is pslibrary's, regenerated with an added f projector that was set by agreement with VASP.", "Sm's empty 4f level may really lie below the conduction band, and narrow the gap.", "The gap in r²SCAN is usually too narrow, unless a real 4f level lies inside it.", "The ground state's values with spin–orbit coupling are our DFT code's without it, plus the changes that VASP finds in r²SCAN, since our DFT code can't add it with our PAW files that hold 4f electrons in the core."], "caution": "Some of these results are doubtful; see the notes after them.", "structure": {"origin_choice": 2, "cell": {"a": 5.691, "c": 8.226}, "sites": [["K", "2a", 0.75, 0.25, 0], ["Na", "2c", 0.25, 0.25, 0.2411], ["Sm", "2b", 0.75, 0.25, 0.5], ["Ta", "2c", 0.25, 0.25, 0.7407], ["O", "2c", 0.25, 0.25, 0.9649], ["O", "8j", 0.0187, 0.0187, 0.6693]], "relaxed_in": "r²SCAN", "starting_structure": "a calculated one from the Materials Project"}, "values": {"host_band_gap_eV": 5.08, "stable_charges": [1, 0], "further_charges_may_be_stable": true, "transition_levels": [{"charges": "+1/0", "above_valence_band_eV": null, "below_conduction_band_eV": null}]}, "ground_state": {"method": "r²SCAN", "program": "our DFT code", "energy_above_hull_meV_per_atom": 0, "magnetic_order_without_4f_moments": "none"}, "notes_on_the_results": {"notes": ["VASP then ran HSE06 on four of the defect's structures and on the perfect cell, with the atoms held. Those are the states that were stable in r²SCAN or might become so, with any other spin that lay lowest in PBEsol but that neither of the two could hold, and the hybrid hasn't tested any other charge. The valence-band top is the perfect cell's highest level, moved by r²SCAN's step from its k-point to the true top, and the gap of 5.1 eV is HSE06's by our DFT code. These values leave out spin–orbit coupling, which hardly changes the ground state's gap. The 4f electrons of Sm are held in the core, so any band edge, level or trapping that they would bring is left out.", "As the Fermi level rises through the gap, the defect's charge goes from +1 to 0. (+1/0) isn't settled: at a charge of 0, the study in r²SCAN, with self-interaction taken out, traps its electron, and the hybrid binds it less than that study does, and by under 0.6 eV if at all, on a structure from that study. Whatever that state's energy, the charges +1 and −1 cross 4.88 eV above the valence-band top and 0.20 eV below the conduction-band bottom, so the donor level is at least that deep. It isn't known whether the defect can turn negative.", "Counting from the valence-band top, the study from r²SCAN's energies, in the same gap, has (+1/0) at 4.03 eV. That study's energy at a charge of 0 isn't plain r²SCAN's, whose self-interaction tends to spread a carrier. The trapped electron's energy is taken from its orbital, as calculated in the same structure without that carrier. Not all of that study's levels are settled.", "At a charge of +1, it has 8 O at 2.28 to 2.33 Å, where Sm had 8 O at 2.45 Å.", "With self-interaction taken out, the study in r²SCAN traps an electron 1.04 eV from the conduction-band bottom, at a charge of 0. Methods can differ by half an eV or more on such a carrier, even on one structure.", "These further numbers aren't settled. A state at a charge of 0 isn't counted, since a carrier is bound less than in r²SCAN with its self-interaction taken out. If it is counted, then by HSE06's own states, at +1, 0 and −1, (+1/0) lies 0.47 eV below the conduction-band bottom.", "No starting structure put a second electron into the first one's distortion, so a state with two may lie lower than any here, which would deepen its level or add one."], "on_the_method": {"known_error": "Twenty donors' levels were 0.13 eV from measured ones on average, but the eight deeper than 0.1 eV were 0.3 off and the worst 1.2."}}, "run_times": {"this_property": ["Our DFT code, r²SCAN single point (18 atoms, 36 k-points): 11 s on 4 vCPUs (Intel Xeon).", "Our DFT code, HSE06 single point (18 atoms, 32 k-points): 41 s on 16 vCPUs (Intel Xeon).", "Our DFT code, r²SCAN single point with band energies (18 atoms, 64 k-points, bands at 4 k-points): 17 s on 4 vCPUs (Intel Xeon).", "Our DFT code, r²SCAN DFPT Γ-point phonons, permittivity and Born charges with their ground state (18 atoms, 36 k-points): 3.5 min on 16 vCPUs (AMD EPYC).", "pydefect, finite-size charge corrections, 18 runs: 2 to 3 s each on 4 vCPUs, summing to 38 s.", "Its runs, timed or not, include those on the perfect crystal, and the semilocal search for the defect's structures."]}}